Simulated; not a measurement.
{"series": "Guests put into the same voids of amorphous Ta₃₉Al₁₄N₄₇, in which only the guest changes", "guest": "Sn", "host": "amorphous Ta₃₉Al₁₄N₄₇", "what": "One extra Sn atom, put in turn into each cell's roomiest void and the roomiest that lies 4.5 Å or more from that, and the lowest way that was found out of the place in which it comes to rest. That can be the site of a host atom, which it has pushed away. These are single hops, often uphill or with neighbours moving too, and not a path across the film.", "method": "Plane-wave PAW DFT in our DFT code, in neutral cells at the host's own lattice, with a Gaussian smearing of 0.1 eV and no vibrational terms. r²SCAN relaxed the atoms to about 0.025 eV/Å, and ran climbing-image elastic bands to 0.06, at the one k-point (¼, ¼, ¼) and without the program's default test that a top has only one unstable direction. Its energies are single points with a search for lower electronic states, on a shifted 2×2×2 mesh, with a smooth cutoff centred on 510 eV, and are extrapolated to no smearing. PBEsol and RPBE have the same structures, scaled to the host's volume in that functional, with no relaxation or search of their own, so a very low barrier can come out negative. They start from r²SCAN's state, or for a foreign guest from V to Ni afresh, with a moment on it.", "search": "The learned potential PET-MAD-S 1.6 let the guest fall, up to six times, to any lower state that it found within 2 Å or behind a barrier under 0.3 eV. It then pulled it in up to 16 directions until it rested in a well 2 Å or more away, and relaxed up to six of those paths. r²SCAN ran up to four of the lowest. From r²SCAN's start, another learned potential then made bands to up to 32 points around the guest, and r²SCAN ran up to three of the lowest. Where r²SCAN met a lower start, both searches proposed again from there, for up to six rounds in all. r²SCAN's lowest band from the last start that moves the guest 1.8 Å or more is given, with any that ends in a well preferred.", "definitions": "The solution energy is the cell's with the guest, less the host's and that of an atom of the guest's element. Where the host relaxed to a lower state once the guest was taken out, that state is the reference (host_settled_by_eV). The barrier is the path's top over its start, and the top over the element is the sum of those two. Any settling of the glass along the path counts in its top and end. An element's reference is its crystal, relaxed in each functional: white (β) Sn. A rate is (kT/h) exp(−barrier/kT), with that prefactor assumed, for a guest that is already at the start. It ignores the hop back, and so is no rate of diffusion. Neighbours lie within 0.45 Å of the sum of the two covalent radii. Charges and volumes are Bader's, and are null where the program warned of unstable basins at or beside the guest, and for Be, whose charges proved erratic. Moments are Hirshfeld's, and in a host that is otherwise no magnet a small one on the cell alone may be an artefact. atoms_near lists those within 3.6 Å of the guest, by their x, y and z from it in Å. band is at the one k-point, and gives each image's distance of the guest from its start in Å, and its energy in eV. Of the other bands, an unfinished one was usually stopped as too high, so its top is no saddle, and one to no well ends under 0.05 eV below its top. band's_warnings are the program's own codes. estimated_change_at_a_relaxed_volume_eV comes from the pressures and the bulk modulus, and isn't included in any value.", "lab_check": "This missed its check. It rests on three loose measurements of Cu's activation energy, with a mark of 25% on average. The last probably includes the energy of solution, and our mean top over the element is 58% under it. We found no value that we could use for amorphous Ta–N, Ta–Si–N, Ti–Si–N, W–N or a carbide. In 32 scored cases in metallic glasses the same barrier was on average 53% off, and too low in all. So these single hops' barriers and rates shouldn't be taken for those of long-range diffusion. No solution energy was checked.", "known_errors": "Sites differ, so in nitrides and carbides a case's mean solution energy has a standard error of about 0.24 eV (34% of its typical size), and its mean barrier one of 0.23 eV (18%). In other hosts those are 0.16 eV (26%) and 0.18 eV (16%). A missed path leaves a barrier too high, and a missed site leaves a solution energy too high and usually its barrier too low. A settling of the glass that no run exposed counts as binding, and leaves a solution energy too low. The later rounds of the search lowered the first round's top by over 0.1 eV in 161 of 791 voids. In 5% of hops the motion across the top is chiefly the host's, so the barrier of the guest's own step may differ. In 15 cases, a search twice as hard from another seed moved 90 solution energies by a mean of 0.24 eV (31% of their mean size): 22 down and 14 up by over 0.1 eV, and at worst by 2.0. It moved 88 barriers by a mean of 0.29 eV (22% of their mean size): 22 down and 24 up by over 0.1 eV, and at worst by 2.5. It moved those 15 cases' mean barriers by a mean of 0.16 eV (12% of their mean size). Going from the one k-point to the mesh moved 1309 barriers of voids and vacancies by a mean of 0.05 eV (5% of their mean size), and a 3×3×3 mesh then moved 16 voids' barriers by a mean of 0.02 eV (1% of their mean size). VASP's r²SCAN, on the same structures, differed from 23 barriers by a mean of 0.005 eV (0.5% of their mean size). The test of a top's order left 13 voids' barriers unchanged, 12 of them in metallic glasses. Three more, in trial cells of nitrides, gave no comparison, as the repeat found a lower start. No larger cell was tried.", "the_host": {"cells": "3 periodic cells with no surface, chosen from four or five for a low energy and no strong Bragg peak, though so small a cell can be partly ordered or demixed. Learned potentials quenched them from the melt (NEP89, under 1 GPa, at about 500 and 600 K/ps; PET-MAD-S 1.6 at about 200 K/ps), with springs to keep hot anions from pairing. The learned PET-MAD-S 1.6 annealed each briefly and kept whichever of 430 or more local disturbances, swaps of unlike atoms among them, lowered it, and r²SCAN relaxed it to about zero stress. Such a glass can still settle further, and a deposited film can be more porous, less pure or crystalline.", "atoms_in_a_cell": {"Al": 16, "N": 52, "Ta": 44}, "in_r²SCAN_without_spin": {"density_g_cm3": 11.05, "one_cell's_rough_bulk_modulus_GPa": 220, "states_at_the_Fermi_level_per_eV_and_atom": 0.23}}, "over_the_voids": {"solution_energy_eV": {"count": 6, "mean": {"r²SCAN": 2.64, "PBEsol": 2.23, "RPBE": 2.56}, "r²SCAN's_range": [4.01], "r²SCAN's_standard_error": 0.5, "methods'_agreement_beyond_0.05_eV": {"on_each_member's_sign": {"agree": 6, "disagree": 0}, "on_each_pair's_order": {"agree": 14, "disagree": 0, "too_close_to_tell": 1}}}, "barrier_eV": {"count": 6, "mean": {"r²SCAN": 2.02, "PBEsol": 2.02, "RPBE": 1.83}, "r²SCAN's_range": [2.85], "r²SCAN's_standard_error": 0.32, "methods'_agreement_beyond_0.05_eV": {"on_each_member's_sign": {"agree": 6, "disagree": 0}, "on_each_pair's_order": {"agree": 13, "disagree": 1, "too_close_to_tell": 1}}}, "top_over_the_element_eV": {"count": 6, "mean": {"r²SCAN": 4.66, "PBEsol": 4.25, "RPBE": 4.39}, "r²SCAN's_range": [6.43], "r²SCAN's_standard_error": 0.55, "methods'_agreement_beyond_0.05_eV": {"on_each_member's_sign": {"agree": 6, "disagree": 0}, "on_each_pair's_order": {"agree": 14, "disagree": 1}}}}, "voids": [{"cell": 1, "solution_energy_eV": {"r²SCAN": 2.33, "PBEsol": 2.1, "RPBE": 2.48}, "barrier_eV": {"r²SCAN": 2.85, "PBEsol": 3.16, "RPBE": 2.46}, "top_over_the_element_eV": {"r²SCAN": 5.18, "PBEsol": 5.25, "RPBE": 4.94}, "end_over_start_eV": {"r²SCAN": 2.77, "PBEsol": 2.99, "RPBE": 2.35}, "log10_of_the_hop's_rate_per_s": {"100 °C": {"r²SCAN": -25.6, "PBEsol": -29.7, "RPBE": -20.3, "spread": 9.4}, "400 °C": {"r²SCAN": -8.2, "PBEsol": -10.5, "RPBE": -5.3, "spread": 5.2}}, "in_r²SCAN": {"start's_distance_from_the_void_Å": 3.4, "at_the_start": {"neighbours": {"N": {"count": 1, "shortest_Å": 2.26, "mean_Å": 2.26}, "Ta": {"count": 9, "shortest_Å": 2.79, "mean_Å": 3.04}}, "charge_e": -0.08, "volume_Å³": 21.3, "moment_μB": 0.0}, "host_atoms_displaced_over_1_Å_at_the_start": {"N": 4, "Ta": 1}, "rise_in_the_cell's_pressure_on_insertion_GPa": 2.89, "estimated_change_at_a_relaxed_volume_eV": {"solution_energy": -0.15, "barrier": -0.5}, "at_the_top": {"neighbours": {"N": {"count": 2, "shortest_Å": 2.13, "mean_Å": 2.21}, "Ta": {"count": 7, "shortest_Å": 2.64, "mean_Å": 2.85}}, "charge_e": 0.14, "volume_Å³": 19.4, "moment_μB": 0.0, "atoms_near": "N 0.10 1.24 1.73; N 2.12 0.75 -0.42; Ta -2.40 0.89 -0.64; Ta -0.92 -1.89 -1.68; Ta 1.93 -1.60 -0.97; Ta 1.36 2.44 0.57; Ta 1.01 -2.05 1.73; Ta -1.42 0.06 2.61; Ta -2.20 -2.17 1.00; N 2.44 -0.32 2.34; N -2.96 1.19 1.32; N -0.74 -2.10 2.71; Ta -1.55 2.70 1.70"}, "moving_most_across_the_top": "the guest", "at_the_end": {"neighbours": {"N": {"count": 2, "shortest_Å": 2.23, "mean_Å": 2.26}, "Ta": {"count": 7, "shortest_Å": 2.65, "mean_Å": 2.83}}, "charge_e": 0.05, "volume_Å³": 19.4, "moment_μB": 0.0}, "jump_Å": 2.33, "neighbours_left_behind": 4, "other_atoms_that_moved_over_1_Å": ["Ta 1.5"], "band": [[0.0, 0.0], [0.0, 0.25], [0.0, 0.24], [0.1, 0.77], [0.7, 1.76], [2.2, 2.97], [2.3, 2.87]], "other_bands'_tops_eV": ["4.29", "5.72 (unfinished)"], "proposed_paths_that_gave_no_band": 1, "moved_with_spin": false, "rise_in_the_cell's_pressure_from_start_to_top_GPa": 3.02}}, {"cell": 1, "solution_energy_eV": {"r²SCAN": 4.01, "PBEsol": 3.34, "RPBE": 3.64}, "barrier_eV": {"r²SCAN": 2.42, "PBEsol": 2.59, "RPBE": 2.28}, "top_over_the_element_eV": {"r²SCAN": 6.43, "PBEsol": 5.94, "RPBE": 5.92}, "end_over_start_eV": {"r²SCAN": 1.49, "PBEsol": 1.77, "RPBE": 1.43}, "log10_of_the_hop's_rate_per_s": {"100 °C": {"r²SCAN": -19.8, "PBEsol": -22.1, "RPBE": -17.9, "spread": 4.2}, "400 °C": {"r²SCAN": -5.0, "PBEsol": -6.3, "RPBE": -3.9, "spread": 2.4}}, "in_r²SCAN": {"start's_distance_from_the_void_Å": 2.5, "at_the_start": {"neighbours": {"Al": {"count": 4, "shortest_Å": 2.75, "mean_Å": 2.82}, "N": {"count": 1, "shortest_Å": 2.42, "mean_Å": 2.42}, "Ta": {"count": 2, "shortest_Å": 2.72, "mean_Å": 2.8}}, "charge_e": -0.32, "volume_Å³": 24.3, "moment_μB": 0.0}, "host_atoms_displaced_over_1_Å_at_the_start": {"Al": 1, "N": 3, "Ta": 1}, "rise_in_the_cell's_pressure_on_insertion_GPa": 3.97, "estimated_change_at_a_relaxed_volume_eV": {"solution_energy": -0.28, "barrier": -0.28}, "at_the_top": {"neighbours": {"Al": {"count": 2, "shortest_Å": 2.57, "mean_Å": 2.79}, "N": {"count": 2, "shortest_Å": 2.07, "mean_Å": 2.13}, "Ta": {"count": 4, "shortest_Å": 2.56, "mean_Å": 2.98}}, "charge_e": 0.05, "volume_Å³": 22.8, "moment_μB": 0.0}, "moving_most_across_the_top": "the guest", "at_the_end": {"neighbours": {"Al": {"count": 1, "shortest_Å": 2.53, "mean_Å": 2.53}, "N": {"count": 2, "shortest_Å": 2.21, "mean_Å": 2.25}, "Ta": {"count": 5, "shortest_Å": 2.66, "mean_Å": 2.89}}, "charge_e": -0.42, "volume_Å³": 23.6, "moment_μB": 0.0}, "jump_Å": 2.75, "neighbours_left_behind": 5, "other_atoms_that_moved_over_1_Å": ["N 1.8", "N 1.4", "Ta 1.4"], "band": [[0.0, 0.0], [0.1, 0.08], [0.4, 0.28], [0.8, 0.18], [0.8, 0.42], [0.9, 1.26], [1.1, 1.52], [1.5, 2.14], [2.0, 2.39], [2.5, 1.77], [2.8, 1.46]], "other_bands'_tops_eV": ["3.05", "3.21", "3.79", "4.88 (unfinished)", "4.94 (unfinished)"], "moved_with_spin": false, "rise_in_the_cell's_pressure_from_start_to_top_GPa": 1.57}}, {"cell": 2, "solution_energy_eV": {"PBEsol": 0.56, "RPBE": 0.94}, "end_over_start_eV": {"PBEsol": 1.73, "RPBE": 1.15}, "log10_of_the_hop's_rate_per_s": {"100 °C": {"r²SCAN": -13.1, "PBEsol": -15.2, "RPBE": -9.5, "spread": 5.7}, "400 °C": {"r²SCAN": -1.2, "PBEsol": -2.4, "RPBE": 0.7, "spread": 3.1}}, "in_r²SCAN": {"start's_distance_from_the_void_Å": 1.5, "at_the_start": {"neighbours": {"Al": {"count": 1, "shortest_Å": 2.84, "mean_Å": 2.84}, "N": {"count": 1, "shortest_Å": 2.25, "mean_Å": 2.25}, "Ta": {"count": 7, "shortest_Å": 2.76, "mean_Å": 3.04}}, "charge_e": -0.05, "volume_Å³": 22.3, "moment_μB": 0.0}, "host_atoms_displaced_over_1_Å_at_the_start": {"N": 6, "Ta": 1}, "rise_in_the_cell's_pressure_on_insertion_GPa": 1.56, "estimated_change_at_a_relaxed_volume_eV": {"solution_energy": -0.02, "barrier": -0.18}, "at_the_top": {"neighbours": {"Al": {"count": 1, "shortest_Å": 2.84, "mean_Å": 2.84}, "Ta": {"count": 6, "shortest_Å": 2.74, "mean_Å": 3.03}}, "charge_e": -0.42, "volume_Å³": 25.6, "moment_μB": 0.0, "atoms_near": "N -0.51 -2.19 -1.30; Ta 2.49 -1.14 -0.15; N 2.56 0.75 0.71; Ta -2.63 0.83 0.30; Al -0.78 1.62 2.20; Ta 1.00 -0.31 2.78; Ta -2.46 -1.72 -0.73; N -2.58 0.32 -1.74; Ta -1.51 -1.70 2.15; N -1.03 0.06 3.27; Ta 2.86 1.62 -1.19"}, "moving_most_across_the_top": "N, 2.8 Å from the guest", "at_the_end": {"neighbours": {"Al": {"count": 1, "shortest_Å": 2.78, "mean_Å": 2.78}, "Ta": {"count": 6, "shortest_Å": 2.7, "mean_Å": 3.01}}, "charge_e": -0.56, "volume_Å³": 26.1, "moment_μB": 0.0}, "jump_Å": 1.89, "neighbours_left_behind": 7, "other_atoms_that_moved_over_1_Å": ["N 1.5", "N 1.0"], "band": [[0.0, 0.0], [0.3, 0.34], [0.7, 1.31], [1.4, 1.64], [1.7, 1.37], [1.7, 1.67], [1.7, 1.97], [1.8, 1.62], [1.9, 1.49]], "other_bands'_tops_eV": ["3.92 (unfinished)", "5.37 (unfinished)"], "moved_with_spin": false, "rise_in_the_cell's_pressure_from_start_to_top_GPa": 2.06}}, {"cell": 2, "solution_energy_eV": {"r²SCAN": 2.89, "PBEsol": 2.73, "RPBE": 2.82}, "barrier_eV": {"r²SCAN": 2.6, "PBEsol": 2.15, "RPBE": 2.42}, "top_over_the_element_eV": {"r²SCAN": 5.48, "PBEsol": 4.88, "RPBE": 5.24}, "end_over_start_eV": {"r²SCAN": 2.39, "PBEsol": 2.07, "RPBE": 2.28}, "log10_of_the_hop's_rate_per_s": {"100 °C": {"r²SCAN": -22.2, "PBEsol": -16.1, "RPBE": -19.7, "spread": 6.1}, "400 °C": {"r²SCAN": -6.3, "PBEsol": -2.9, "RPBE": -4.9, "spread": 3.4}}, "in_r²SCAN": {"start's_distance_from_the_void_Å": 1.9, "at_the_start": {"neighbours": {"Al": {"count": 3, "shortest_Å": 2.61, "mean_Å": 2.71}, "Ta": {"count": 4, "shortest_Å": 2.79, "mean_Å": 3.01}}, "charge_e": -1.02, "volume_Å³": 27.5, "moment_μB": 0.0}, "host_atoms_displaced_over_1_Å_at_the_start": {"Al": 1, "N": 2}, "rise_in_the_cell's_pressure_on_insertion_GPa": 3.43, "estimated_change_at_a_relaxed_volume_eV": {"solution_energy": -0.17, "barrier": 0.01}, "at_the_top": {"neighbours": {"Ta": {"count": 5, "shortest_Å": 2.7, "mean_Å": 2.94}}, "charge_e": -0.46, "volume_Å³": 26.1, "moment_μB": 0.0, "atoms_near": "N 2.05 1.18 1.14; Ta -1.32 -1.32 1.94; Ta 0.63 -0.29 -2.61; Ta 0.90 0.51 2.74; Ta 2.76 0.52 -0.81; Al -0.50 -3.02 -0.06; N 0.26 1.81 -2.58; N -2.86 -1.47 0.59; N -1.53 -0.20 -2.89; N 0.69 -1.59 2.82; Al -3.30 0.29 0.20; N -2.69 0.91 1.82; N -2.76 1.84 -0.75; Ta -1.74 2.67 1.34"}, "moving_most_across_the_top": "the guest", "at_the_end": {"neighbours": {"N": {"count": 1, "shortest_Å": 2.44, "mean_Å": 2.44}, "Ta": {"count": 7, "shortest_Å": 2.71, "mean_Å": 2.96}}, "charge_e": -0.28, "volume_Å³": 22.4, "moment_μB": 0.0}, "jump_Å": 3.37, "neighbours_left_behind": 5, "other_atoms_that_moved_over_1_Å": ["Al 2.3", "N 2.2", "N 1.8", "Ta 1.1"], "band": [[0.0, 0.0], [0.1, 0.5], [0.2, 2.17], [0.3, 1.7], [0.8, 1.55], [1.2, 2.14], [1.7, 2.6], [2.7, 2.64], [3.2, 2.2], [3.3, 2.36], [3.4, 2.51]], "band's_warnings": ["neb_end_point"], "other_bands'_tops_eV": ["2.70", "4.85 (unfinished)"], "moved_with_spin": false, "rise_in_the_cell's_pressure_from_start_to_top_GPa": -0.06}}, {"cell": 3, "barrier_eV": {"PBEsol": 0.62, "RPBE": 0.74}, "end_over_start_eV": {"PBEsol": -0.41, "RPBE": -0.33}, "log10_of_the_hop's_rate_per_s": {"100 °C": {"r²SCAN": 2.8, "PBEsol": 4.6, "RPBE": 2.9, "spread": 1.8}, "400 °C": {"r²SCAN": 7.5, "PBEsol": 8.5, "RPBE": 7.6, "spread": 1.0}}, "in_r²SCAN": {"start's_distance_from_the_void_Å": 1.9, "at_the_start": {"neighbours": {"Al": {"count": 1, "shortest_Å": 2.78, "mean_Å": 2.78}, "Ta": {"count": 5, "shortest_Å": 2.66, "mean_Å": 2.83}}, "charge_e": -0.72, "volume_Å³": 26.0, "moment_μB": 0.0, "atoms_near": "Ta -0.39 2.26 -1.35; Ta -1.76 -1.99 -0.21; Al 0.44 -2.02 1.86; Ta 2.11 0.52 -1.80; N 1.29 -0.50 2.57; N 1.69 2.28 -0.72; Ta -2.12 1.84 1.06; Ta 1.16 -2.32 -1.51; N 2.84 -1.17 -0.56; N 1.20 -3.07 0.53; N -1.36 -2.54 1.69; N -0.70 3.27 0.44; Al -2.85 1.02 -1.51; N -1.77 0.83 2.85; N -3.02 -0.87 -1.46; Al -2.38 -0.93 2.40; N -0.79 -3.10 -1.63; N -1.51 1.38 -2.95"}, "host_atoms_displaced_over_1_Å_at_the_start": {"Al": 1, "N": 3, "Ta": 1}, "rise_in_the_cell's_pressure_on_insertion_GPa": 2.24, "estimated_change_at_a_relaxed_volume_eV": {"solution_energy": -0.09, "barrier": 0.06}, "at_the_top": {"neighbours": {"Al": {"count": 2, "shortest_Å": 2.86, "mean_Å": 2.92}, "N": {"count": 2, "shortest_Å": 2.43, "mean_Å": 2.46}, "Ta": {"count": 7, "shortest_Å": 2.87, "mean_Å": 3.01}}, "charge_e": 0.1, "volume_Å³": 19.9, "moment_μB": 0.0}, "moving_most_across_the_top": "N, 2.6 Å from the guest", "at_the_end": {"neighbours": {"Al": {"count": 2, "shortest_Å": 2.85, "mean_Å": 2.91}, "N": {"count": 2, "shortest_Å": 2.38, "mean_Å": 2.45}, "Ta": {"count": 7, "shortest_Å": 2.9, "mean_Å": 3.03}}, "charge_e": -0.14, "volume_Å³": 21.4, "moment_μB": 0.0}, "jump_Å": 3.28, "neighbours_left_behind": 2, "other_atoms_that_moved_over_1_Å": ["N 1.7", "Al 1.3", "Ta 1.2", "N 1.1", "Al 1.1"], "band": [[0.0, 0.0], [0.1, 0.32], [0.1, 0.11], [0.7, 0.26], [1.5, 0.61], [2.1, 0.59], [2.4, 0.34], [2.7, 0.46], [3.1, 0.72], [3.2, 0.15], [3.3, -0.52]], "other_bands'_tops_eV": ["0.86 (unfinished)", "1.12 (unfinished)"], "moved_with_spin": false, "rise_in_the_cell's_pressure_from_start_to_top_GPa": -0.8}}, {"cell": 3, "solution_energy_eV": {"r²SCAN": 1.89, "PBEsol": 1.55, "RPBE": 1.89}, "barrier_eV": {"r²SCAN": 1.57, "PBEsol": 1.53, "RPBE": 1.42}, "top_over_the_element_eV": {"r²SCAN": 3.46, "PBEsol": 3.08, "RPBE": 3.31}, "end_over_start_eV": {"r²SCAN": 1.06, "PBEsol": 1.23, "RPBE": 1.0}, "log10_of_the_hop's_rate_per_s": {"100 °C": {"r²SCAN": -8.3, "PBEsol": -7.8, "RPBE": -6.3, "spread": 2.0}, "400 °C": {"r²SCAN": 1.4, "PBEsol": 1.7, "RPBE": 2.5, "spread": 1.1}}, "in_r²SCAN": {"start's_distance_from_the_void_Å": 2.1, "at_the_start": {"neighbours": {"Al": {"count": 3, "shortest_Å": 2.67, "mean_Å": 2.85}, "N": {"count": 1, "shortest_Å": 2.43, "mean_Å": 2.43}, "Ta": {"count": 6, "shortest_Å": 2.83, "mean_Å": 3.07}}, "charge_e": null, "moment_μB": 0.0, "atoms_near": "N 0.74 -0.92 2.13; Al 0.00 -1.79 -1.98; N -1.88 1.46 -1.40; Ta 1.45 0.32 -2.41; Al 1.84 -2.19 -0.09; Ta -2.85 0.40 0.29; Ta -0.24 0.86 2.83; Ta -1.04 -2.11 1.82; N -1.90 1.49 1.76; Al -0.54 2.71 -1.21; N 1.28 2.30 -1.68; Ta 2.70 -0.17 1.72; N -2.82 -1.58 0.86; Ta -2.23 -0.08 -2.72; N 1.82 1.67 2.52; N -1.81 -2.02 -2.35"}, "host_atoms_displaced_over_1_Å_at_the_start": {"Al": 3}, "rise_in_the_cell's_pressure_on_insertion_GPa": 2.31, "estimated_change_at_a_relaxed_volume_eV": {"solution_energy": -0.1, "barrier": -0.01}, "at_the_top": {"neighbours": {"Al": {"count": 3, "shortest_Å": 2.82, "mean_Å": 2.87}, "Ta": {"count": 5, "shortest_Å": 2.7, "mean_Å": 3.14}}, "charge_e": null, "moment_μB": 0.0, "atoms_near": "N 0.08 -1.30 2.35; Ta 0.69 -0.13 -2.61; Al -0.62 -2.11 -1.76; Al 1.15 -2.58 0.05; Ta 2.11 -0.53 1.87; Al -1.17 2.28 -1.52; N -2.58 1.09 -1.17; Ta -0.84 0.46 2.97; N 3.05 0.62 0.33; N -2.45 0.95 1.75; N 1.29 1.25 2.71; N -0.70 3.22 0.27; N -0.82 1.10 -3.11; Ta -1.62 -2.45 1.89; Ta 2.71 1.76 -1.40; Ta 3.30 -1.17 -0.73; Ta -3.58 0.09 0.29"}, "moving_most_across_the_top": "the guest", "at_the_end": {"neighbours": {"Al": {"count": 1, "shortest_Å": 2.66, "mean_Å": 2.66}, "N": {"count": 1, "shortest_Å": 2.34, "mean_Å": 2.34}, "Ta": {"count": 7, "shortest_Å": 2.75, "mean_Å": 3.05}}, "charge_e": -0.33, "volume_Å³": 22.5, "moment_μB": 0.0}, "jump_Å": 1.99, "neighbours_left_behind": 6, "other_atoms_that_moved_over_1_Å": ["N 2.2"], "band": [[0.0, 0.0], [0.1, 0.58], [0.1, 1.55], [0.1, 1.2], [0.1, 1.01], [0.2, 1.25], [0.7, 1.65], [1.3, 1.59], [1.8, 1.37], [2.0, 1.16], [2.0, 1.05]], "other_bands'_tops_eV": ["4.26", "4.26"], "proposed_paths_that_gave_no_band": 1, "moved_with_spin": false, "rise_in_the_cell's_pressure_from_start_to_top_GPa": 0.13}}], "run_times": ["a search for paths on the learned potential PET-MAD-S 1.6 (113 atoms): 4,166 s on 16 vCPUs (Intel Xeon).", "r²SCAN relaxations and elastic bands in our DFT code, for a guest in a void, 18 runs (113 atoms): 20 to 122 s each on one H100.", "searches for saddles and their ends with a learned potential, and not DFT, 9 runs (113 atoms): 24 to 77 s each on one shared H100.", "searches for lower electronic states, and single points in r²SCAN, PBEsol and RPBE, in our DFT code, 6 runs (113 atoms): 107 to 133 s each on one H100.", "a search for paths on the learned potential PET-MAD-S 1.6, 3 runs (113 atoms): 2,499 to 2,951 s each on 4 vCPUs (AMD EPYC).", "r²SCAN relaxation of an element's crystal in our DFT code (2 atoms): 33 s on 8 vCPUs (AMD EPYC).", "PBEsol relaxation of an element's crystal in our DFT code (2 atoms): 26 s on 8 vCPUs (AMD EPYC).", "RPBE relaxation of an element's crystal in our DFT code (2 atoms): 28 s on 8 vCPUs (AMD EPYC).", "searches for lower electronic states, and single points in r²SCAN, PBEsol and RPBE, in our DFT code, 3 runs (112 atoms): 40 to 44 s each on one H200."]}